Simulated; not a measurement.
{"formula": "Tl2InNpI6", "space_group": "R3", "property": "magnetic ordering temperature, exchange couplings and magnons", "method": {"name": "r²SCAN+U (U = 1 eV on Np) fit to collinear orders' energies, with a classical Monte Carlo", "program": "The DFT code and UppASD 6.0.2", "known_error": "Our tests had too few crystals with such spins to give its error."}, "notes": ["These values belong to the calculated collinear order, which may well not be the real one, and another order would have others.", "The couplings are from the energies of collinear orders, with the relaxed crystal held. 10 runs were made, in cells of up to 40 atoms. The k-meshes have 6 to 16 points.", "The Curie–Weiss temperature is much rougher than an ordering temperature, and can have the wrong sign where couplings compete.", "With the same couplings, quantum spins S would have mean-field and Curie–Weiss temperatures (S + 1)/S times as large as these classical ones.", "With a U the couplings and magnons may still be too strong. Classical spins order too low, which can hide that in the temperature.", "The remaining notes are on the crystal's structure and ground state.", "The ground state's moments on neptunium are the spins alone, without the orbital moments that spin–orbit coupling brings. The real moments on neptunium, and their order, may be quite different, or they may vanish.", "r²SCAN+U can choose the wrong magnetic order, or give one to a crystal that really has none."], "caution": "Some of these results are doubtful; see the notes after them.", "values": {"curie_temperature_K": null}, "structure": {"cell": {"a": 8.619, "c": 22.488}, "sites": [["Tl", "3a", 0, 0, 0], ["Tl", "3a", 0, 0, 0.4879], ["In", "3a", 0, 0, 0.1954], ["Np", "3a", 0, 0, 0.6875], ["I", "9b", 0.0123, 0.3903, 0.4317], ["I", "9b", 0.053, 0.6797, 0.267]], "relaxed_in": "r²SCAN+U (U = 1 eV on Np)", "starting_structure": "a calculated one from the Alexandria database"}, "ground_state": {"method": "r²SCAN+U", "program": "dft", "energy_above_hull_meV_per_atom": 23, "magnetic_order": "ferromagnetic", "kind_of_order_is_decided_in_this_method": false}, "notes_on_the_results": {"notes": ["The fit is too poor for any of the figures below to be given as a value. Such a misfit comes from couplings of more than two spins, from orbitals that are filled differently in different orders, or from longer couplings than could be fitted.", "They are fitted to E = −Σ J e·e over pairs of unit vectors, so a positive J favours parallel spins. There are 2 couplings, out to 9.0 Å, which take in those of longer bonds. Of the couplings, 1 is too small to tell from none, and taken as none. The fit misses the energies by 0.03 meV per spin, where those energies span 0.11 meV per spin. The spins are Np 4.0 μB, by the orders' net moments. Spin–orbit coupling is left out, and the functional describes the f moments of Np badly, so what follows may be far from the truth.", "The chief couplings in meV, each with the first atom's number of such neighbours: Np–Np +0.02 (6 at 8.62 Å).", "All of one atom's couplings add up to: Np +0.12 meV.", "In the model this order is stable against every small turn, so no spiral, canting or other order lies lower.", "In a classical Monte Carlo (UppASD) it orders at 0.23 K, against 0.49 K in mean field. In one direction its order has next to no stiffness, since its layers or chains are hardly coupled or since couplings cancel, and a lone layer or chain of such spins never quite orders. So the Monte Carlo's figure is only an estimate: the temperature at which the order spreads across the finite sample that was simulated, or across one of its layers. Whether and where the real crystal orders would depend on its anisotropy and on quantum fluctuations, which are left out. The Curie–Weiss temperature is +0.49 K for these classical spins.", "Magnons, by UppASD's linear spin-wave theory without anisotropy: their band is 0.09 meV wide, and the long waves depend too much on distant couplings to be settled.", "The remaining notes are on the crystal's structure and ground state.", "The magnetic order is undecided, since the lowest states are too close to rank with confidence. The spins lie 8.6 Å or more apart and hardly couple, so they would be paramagnetic at all but the lowest temperatures.", "The gap depends on the order: in r²SCAN+U and on the same k-points, another state, with opposed spins and no net moment, has a gap that is 0.11 eV wider."]}, "run_times": {"this_property": ["r²SCAN+U single point, 8 runs (spin-polarised): from 65 s (20 atoms, 12 k-points) to 5.6 min (40 atoms, 6 k-points) on 16 vCPUs, summing to 25 min.", "r²SCAN+U single point, 2 runs (20 atoms, 16 k-points, spin-polarised): 4.8 to 6.5 min each on 4 vCPUs (Intel Xeon).", "UppASD, classical Heisenberg Monte Carlo temperature scan with the model's ground state and spin waves (1 spin and 3 couplings per cell, supercells of some thousands of spins): 32 s on 16 vCPUs (AMD EPYC).", "Together these used 7.5 vCPU-hours."]}}